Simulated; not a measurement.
{"formula": "Au4Zn3Ga", "space_group": "I4/mmm", "property": "relaxed structure and formation energy", "method": {"name": "r²SCAN", "program": "dft", "known_error": "On alloys and other crystals with few anions or none in our tests, it missed measured formation enthalpies by 0.05 eV per atom and volumes by 1.5% on average. Its competing phases and elements may have used any of our builds. Put on one zero, their energies agreed within 0.13 meV per atom in nine of ten, but about one magnetic run in fifty ended in another state."}, "notes": ["A learned potential took the relaxation's first steps, and DFT finished it. No distortion of lower symmetry was looked for, except any that an order of spins or orbitals brings, so the crystal may be unstable against one.", "The values with spin–orbit coupling rest on a further run, with no atom moved. All the others leave it out.", "The hull is built from a list of measured and predicted phases of these elements, in the same method. Most of those were relaxed by a learned potential and then loosely by DFT, which in a few left the potential's cell as it was.", "In our tests the cohesive energies of 22 transition metals missed by 0.4 eV per atom on average, and a compound carries its elements' errors in proportion.", "The states at the Fermi level are averaged over about 0.1 eV.", "A label such as Zn1 counts that element's sites, in the structure's order.", "The formation energy is relative to fcc Au, hcp Zn and α-Ga.", "Our list of phases has no other structure of this formula, so none was compared."], "values": {"formation_energy_eV_per_atom": -0.166, "energy_above_hull_meV_per_atom": 62, "cohesive_energy_eV_per_atom": 2.78, "band_gap_eV": 0.0, "states_at_fermi_level_per_eV_per_atom": 0.22, "unenhanced_sommerfeld_coefficient_mJ_per_K2_per_mol_of_atoms": 0.51, "density_g_per_cm3": 13.78, "volume_Å3_per_atom": 15.87, "magnetic_order": "none", "formation_energy_with_spin_orbit_eV_per_atom": -0.173, "band_gap_with_spin_orbit_eV": 0.0, "states_at_fermi_level_with_spin_orbit_per_eV_per_atom": 0.22, "dimensions_of_bonding": 3, "is_polar": false, "nearest_neighbours_Å": {"Au–Zn": 2.72, "Au–Ga": 2.75}, "neighbours": {"Au": "6 Zn (2 at 2.72 and 4 at 2.75 Å), 2 Ga at 2.75 Å and 4 Au at 3.12 Å", "Zn1": "8 Au at 2.75 Å and 4 Ga at 3.12 Å", "Zn2": "8 Au (4 at 2.72 and 4 at 2.75 Å) and 4 Zn at 3.12 Å", "Ga": "8 Au at 2.75 Å and 4 Zn at 3.12 Å"}, "lowest_mixture_of_other_formulas": [{"formula": "AuZn", "space_group": "P2_13", "share_of_atoms": 0.75, "formation_energy_eV_per_atom": -0.232, "structure_is_by_analogy": true}, {"formula": "AuGa", "space_group": "Pnma", "share_of_atoms": 0.25, "formation_energy_eV_per_atom": -0.219, "structure_is_from": "the Materials Project"}], "energy_above_that_mixture_meV_per_atom": 62}, "structure": {"cell": {"a": 4.419, "c": 13.009}, "sites": [["Au", "8g", 0, 0.5, 0.1262], ["Zn", "2a", 0, 0, 0], ["Zn", "4e", 0, 0, 0.2484], ["Ga", "2b", 0, 0, 0.5]], "relaxed_in": "r²SCAN", "before_relaxation": {"source": "a calculated one from the Alexandria database", "space_group": "I4/mmm", "cell": {"a": 4.507, "c": 13.03}, "sites": [["Au", "8g", 0, 0.5, 0.1267], ["Zn", "2a", 0, 0, 0], ["Zn", "4e", 0, 0, 0.248], ["Ga", "2b", 0, 0, 0.5]]}}, "notes_on_the_results": {"notes": ["The AuZn in the mixture lies 10 meV per atom below a measured form, which is in space group Pm-3m (COD 1510322).", "No lower state came from starting with parallel spins."]}, "run_times": {"relaxation_and_ground_state": ["The learned potential PET-MAD, first guess at the structure, which DFT may not use (8 atoms): 9 s on 4 vCPUs (Intel Xeon).", "r²SCAN single point, 5 runs (8 atoms): from 6 s (243 k-points, light settings) to 13 s (800 k-points) on 4 vCPUs (AMD EPYC), summing to 48 s.", "r²SCAN relaxation (8 atoms, 288 k-points, 6 steps): 17 s on 4 vCPUs (AMD EPYC).", "r²SCAN single point with band energies (8 atoms, 400 k-points, bands at 172 k-points): 18 s on 4 vCPUs (AMD EPYC).", "r²SCAN single point with density of states (8 atoms, 147 k-points, 1,176-point k-mesh for the density of states): 16 s on 4 vCPUs (AMD EPYC).", "r²SCAN+SOC single point with density of states (8 atoms, 147 k-points, 1,176-point k-mesh for the density of states): 17 s on 16 vCPUs (AMD EPYC).", "Together these used 12 vCPU-minutes."]}}